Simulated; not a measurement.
{"series": "Cd on C's site in diamond, at each charge, as a scatterer of heat", "what_changes": "the charge", "about": "These values are gathered from the members' own records, and the series may have further members that aren't given here. A pair of members is compared in the methods that have both. The methods disagree on it if two put it in opposite orders, each by more than any stated margin, and it's otherwise too close to tell if one is within that margin. Signs are counted likewise. A percentage is null where the mean size is within the margin. Agreement between methods doesn't show that they're right.", "quantities": [{"quantity": "the thermal resistivity that 1e20 defects per cm³ add at 300 K, in m K/kW", "methods_and_checks": ["Each value is from VASP's force constants in that method, our T-matrix for one defect, and phono3py's Boltzmann equation, with our own sum over the three lowest branches. HSE06 and PBEsol take part of their force constants from r²SCAN, so the three aren't independent. Scattering by free carriers is left out, and for dopants that give them the measured added resistivity is typically four times r²SCAN's. For other impurities r²SCAN's is typically off by a factor of 1.6, either way. Both missed our pass mark of 1.5. Defects nearly always lower the conductivity, so the tally of signs says little here."], "members": [{"member": "a charge of +1", "r²SCAN": 1.61, "HSE06": 1.49, "PBEsol": 1.63}, {"member": "a charge of −2", "r²SCAN": 1.8, "HSE06": 1.64, "PBEsol": 1.77}], "agreement": {"all methods": {"on_each_member's_sign": {"agree": 2, "disagree": 0}, "on_each_pair's_order": {"agree": 1, "disagree": 0}}, "HSE06 against r²SCAN": {"on_each_member's_sign": {"agree": 2, "disagree": 0}, "on_each_pair's_order": {"agree": 1, "disagree": 0}, "mean_difference": -0.14, "mean_absolute_difference_as_percent_of_the_mean_size": 8.2, "mean_absolute_difference_in_changes_between_members_as_percent_of_their_mean_size": 21.1}, "PBEsol against r²SCAN": {"on_each_member's_sign": {"agree": 2, "disagree": 0}, "on_each_pair's_order": {"agree": 1, "disagree": 0}, "mean_difference": -0.005, "mean_absolute_difference_as_percent_of_the_mean_size": 1.5, "mean_absolute_difference_in_changes_between_members_as_percent_of_their_mean_size": 26.3}}}, {"quantity": "the fall in the conductivity, as a mean over directions, at 300 K with 1e20 defects per cm³, in per cent", "methods_and_checks": ["Each value is from VASP's force constants in that method, our T-matrix for one defect, and phono3py's Boltzmann equation, with our own sum over the three lowest branches. HSE06 and PBEsol take part of their force constants from r²SCAN, so the three aren't independent. Scattering by free carriers is left out, and for dopants that give them the measured added resistivity is typically four times r²SCAN's. For other impurities r²SCAN's is typically off by a factor of 1.6, either way. Both missed our pass mark of 1.5. Defects nearly always lower the conductivity, so the tally of signs says little here."], "members": [{"member": "a charge of +1", "r²SCAN": 78.4, "HSE06": 78.9, "PBEsol": 78.4}, {"member": "a charge of −2", "r²SCAN": 80.3, "HSE06": 80.5, "PBEsol": 79.7}], "agreement": {"margin": 1.0, "all methods": {"on_each_member's_sign": {"agree": 2, "disagree": 0}, "on_each_pair's_order": {"agree": 1, "disagree": 0}}, "HSE06 against r²SCAN": {"on_each_member's_sign": {"agree": 2, "disagree": 0}, "on_each_pair's_order": {"agree": 1, "disagree": 0}, "mean_difference": 0.35, "mean_absolute_difference_as_percent_of_the_mean_size": 0.4, "mean_absolute_difference_in_changes_between_members_as_percent_of_their_mean_size": 15.8}, "PBEsol against r²SCAN": {"on_each_member's_sign": {"agree": 2, "disagree": 0}, "on_each_pair's_order": {"agree": 1, "disagree": 0}, "mean_difference": -0.3, "mean_absolute_difference_as_percent_of_the_mean_size": 0.4, "mean_absolute_difference_in_changes_between_members_as_percent_of_their_mean_size": 31.6}}}, {"quantity": "the guest's mean stiffness against being moved alone, as a change in per cent from that of the atom that it replaces", "methods_and_checks": ["Each value is from VASP's force constants in that method, our T-matrix for one defect, and phono3py's Boltzmann equation, with our own sum over the three lowest branches. HSE06 and PBEsol take part of their force constants from r²SCAN, so the three aren't independent. Scattering by free carriers is left out, and for dopants that give them the measured added resistivity is typically four times r²SCAN's. For other impurities r²SCAN's is typically off by a factor of 1.6, either way. Both missed our pass mark of 1.5."], "members": [{"member": "a charge of +1", "r²SCAN": -21.0, "HSE06": -23.0, "PBEsol": -20.0}, {"member": "a charge of −2", "r²SCAN": -8.0, "HSE06": -11.0, "PBEsol": -8.0}], "agreement": {"margin": 2.0, "all methods": {"on_each_member's_sign": {"agree": 2, "disagree": 0}, "on_each_pair's_order": {"agree": 1, "disagree": 0}}, "HSE06 against r²SCAN": {"on_each_member's_sign": {"agree": 2, "disagree": 0}, "on_each_pair's_order": {"agree": 1, "disagree": 0}, "mean_difference": -2.5, "mean_absolute_difference_as_percent_of_the_mean_size": 17.2, "mean_absolute_difference_in_changes_between_members_as_percent_of_their_mean_size": 7.7}, "PBEsol against r²SCAN": {"on_each_member's_sign": {"agree": 2, "disagree": 0}, "on_each_pair's_order": {"agree": 1, "disagree": 0}, "mean_difference": 0.5, "mean_absolute_difference_as_percent_of_the_mean_size": 3.4, "mean_absolute_difference_in_changes_between_members_as_percent_of_their_mean_size": 7.7}}}]}